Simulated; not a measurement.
{"formula": "Ba2PuTaO6", "space_group": "C2/m", "property": "electric field gradients and quadrupole couplings", "method": {"name": "r²SCAN+U (U = 1 eV on Pu)", "program": "dft", "known_error": "In our tests on 74 crystals, none a known magnet or with a U, 83 quadrupole couplings lay typically 10% from the measured ones, but small ones can be far off, and in four salts with nearly degenerate d orbitals Fe's Mössbauer splittings were mostly 1.6 to 3 times too large."}, "notes": ["The gradients are for atoms at rest. Vzz is the tensor's principal value of largest size. A coupling is the size of eQVzz/h, for the isotope's tabulated quadrupole moment Q (Stone, IAEA, INDC(NDS)-0833, 2021). A site's number counts its element's sites in the structure's order.", "Spin–orbit coupling is left out, which can move the gradients at and beside Pu and Ta. In our tests it moved some heavy elements' by next to nothing, and Bi's in Bi₂Se₃ by over half.", "The gradients are those of the magnetic state, whose order, uneven filling of the orbitals or slight distortion can give a site a gradient or an asymmetry that the structure's symmetry forbids. Where it makes a site's atoms differ, the largest is given. An NQR line leaves out the hyperfine field of that order, which would split it.", "The remaining notes are on the crystal's structure and ground state.", "With spin–orbit coupling a gap in r²SCAN+U is usually too narrow, so it needn't be nearer the real one than the gap without.", "r²SCAN+U can choose the wrong magnetic order, or give one to a crystal that really has none."], "caution": "Some of these results are doubtful; see the notes after them.", "values": {"sites": {"Ba": {"Vzz_1e21_V_per_m2": -4.65, "asymmetry": 0.73, "isotope": "137Ba", "quadrupole_coupling_size_MHz": 26.5, "highest_NQR_line_MHz": 14.4}, "Pu": {"Vzz_1e21_V_per_m2": null}, "Ta": {"Vzz_1e21_V_per_m2": 1.79, "asymmetry": 0.46, "isotope": "181Ta", "quadrupole_coupling_size_MHz": 137, "highest_NQR_line_MHz": 28.8}, "O1": {"Vzz_1e21_V_per_m2": 0.87, "asymmetry": 0.87, "Vzz_axis": "along b", "isotope": "17O", "quadrupole_coupling_size_MHz": 0.538, "highest_NQR_line_MHz": 0.145}, "O2": {"Vzz_1e21_V_per_m2": -0.37, "asymmetry": 0.76, "Vzz_axis": "at 28° to its shortest bond (to Ta)", "isotope": "17O", "quadrupole_coupling_size_MHz": 0.23, "highest_NQR_line_MHz": 0.063}}}, "structure": {"cell": {"a": 10.496, "b": 6.026, "c": 6.093, "beta": 125.04}, "sites": [["Ba", "4i", 0.2487, 0, 0.7438], ["Pu", "2a", 0, 0, 0], ["Ta", "2d", 0, 0.5, 0.5], ["O", "4i", 0.2714, 0, 0.2109], ["O", "8j", 0.0327, 0.2664, 0.3038]], "relaxed_in": "r²SCAN+U (U = 1 eV on Pu)", "starting_structure": "a calculated one from the Open Quantum Materials Database"}, "ground_state": {"method": "r²SCAN+U", "program": "dft", "energy_above_hull_meV_per_atom": 0, "magnetic_order": "antiferromagnetic"}, "notes_on_the_results": {"notes": ["In 10²¹ V/m², Vzz comes out as −6.47 (asymmetry 0.01) at Pu. That isn't given as a value, since the f shell may be partly filled, and this calculation can't be relied on for which of its orbitals are filled.", "By Löwdin's projections, O1's p orbital along the axis of Vzz holds 1.65 electrons, and the two across it 1.65 each on average; O2's p orbital along the axis of Vzz holds 1.64 electrons, and the two across it 1.65 each on average. These counts move charge from anions to cations, so they compare only between sites with like neighbours, and to about 0.03 electron. In our tests an imbalance of under 0.2 electron followed the gradient poorly.", "Where the asymmetry is near 1, Vzz's sign and axis say little.", "The remaining notes are on the crystal's structure and ground state.", "The ground state's moments on plutonium are the spins alone, without the orbital moments that spin–orbit coupling brings. The real moments on plutonium, and their order, may be quite different, or they may vanish.", "The electrons with a U may settle in several states, and this is the lowest that a search found in this cell."]}, "run_times": {"this_property": ["r²SCAN+U single point with electric field gradients (20 atoms, 108 k-points, spin-polarised): 38 s on 16 vCPUs (Intel Xeon).", "r²SCAN+U single point (20 atoms, 108 k-points, spin-polarised): 38 s on 16 vCPUs (Intel Xeon).", "Together these used 20 vCPU-minutes."]}}